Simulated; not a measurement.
{"formula": "C14H10N4", "space_group": "P-1", "property": "Bader charges", "method": {"name": "r²SCAN+rVV10, with Bader's analysis of the density", "program": "our DFT code", "known_error": "In our tests on over 100 crystals, our DFT code's and VASP's mean charges of an element differed by 0.01 e in the median, and by about 0.3 e at most, in perchlorates, where our DFT code's match a calculation with all the electrons."}, "notes": ["Sites are numbered by element in the order of the structure's list, and are given only where an element's atoms differ by 0.05 e or more.", "A Bader charge is not an oxidation state: in a salt it's usually smaller, and in an alloy it also counts how the atoms share the space.", "Our own script averages the atoms' charges, and gives any maximum of the density on a bond between two like atoms of a non-metal or metalloid to those atoms.", "The remaining notes are on the crystal's structure and ground state.", "In a crystal of molecules, the gap in r²SCAN+rVV10 was typically 35 to 45% narrower than by G₀W₀ in our tests."], "structure": {"cell": {"a": 6.31, "b": 6.607, "c": 7.002, "alpha": 109.9, "beta": 90.33, "gamma": 107.26}, "sites": [["C", "2i", 0.0034, 0.3003, 0.1001], ["C", "2i", 0.1643, 0.1599, 0.7496], ["C", "2i", 0.2297, 0.3158, 0.1123], ["C", "2i", 0.3113, 0.238, 0.9271], ["C", "2i", 0.3453, 0.6004, 0.4657], ["C", "2i", 0.3672, 0.4094, 0.3108], ["C", "2i", 0.4771, 0.6898, 0.6526], ["H", "2i", 0.0741, 0.6456, 0.7617], ["H", "2i", 0.2165, 0.0999, 0.5985], ["H", "2i", 0.2312, 0.6841, 0.4357], ["H", "2i", 0.4845, 0.2417, 0.9196], ["H", "2i", 0.4652, 0.8419, 0.7703], ["N", "2i", 0.0494, 0.8482, 0.251], ["N", "2i", 0.1307, 0.7799, 0.0733]], "relaxed_in": "r²SCAN+rVV10", "starting_structure": "a measured one from the Crystallography Open Database"}, "values": {"mean_charges_e": {"C": 0.13, "H": 0.1, "N": -0.71}, "charges_of_unlike_sites_e": {"C1": 0.56, "C2": 0.52, "C3": 0.0, "C4": -0.05, "C5": -0.05, "C6": -0.01, "C7": -0.03, "H1": 0.08, "H2": 0.12, "H3": 0.1, "H4": 0.12, "H5": 0.07}, "mean_basin_volumes_Å3": {"C": 10.1, "H": 5.9, "N": 14.2}}, "ground_state": {"method": "r²SCAN+rVV10", "program": "our DFT code", "energy_above_hull_meV_per_atom": 289, "magnetic_order": "none"}, "notes_on_the_results": {"notes": ["The remaining notes are on the crystal's structure and ground state.", "Its volume ends 6% smaller than in the measured structure from which it began. The calculation leaves out thermal and zero-point expansion."]}, "run_times": {"this_property": ["Our DFT code, r²SCAN+rVV10 single point with Bader charges (28 atoms, 150 k-points): 13 s on 16 vCPUs (AMD EPYC)."]}}